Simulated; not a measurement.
{"formula": "AgTeO4", "space_group": "C2/c", "property": "band gap", "method": {"name": "HSE06, without phonons or spin–orbit coupling, but for the values that name the coupling", "program": "dft", "known_error": "We have no test on such magnets, and in our tests on 44 magnetic insulators of 3d metals HSE06 missed the measured gap by 0.7 eV on average."}, "notes": ["Whether the gap is direct is judged in the zone of the magnetic cell, which is twice as large as the crystal's primitive cell and folds its bands.", "That is with the moments along c, and is only an estimate, since a magnet's band edges may be other states in the two methods.", "The remaining notes are on the crystal's structure and ground state.", "r²SCAN can choose the wrong magnetic order, or give one to a crystal that really has none."], "structure": {"cell": {"a": 6.702, "b": 11.4, "c": 4.952, "beta": 124.52}, "sites": [["Ag", "4e", 0, 0.1674, 0.25], ["Te", "4e", 0, 0.5796, 0.25], ["O", "8f", 0.18, 0.3049, 0.7088], ["O", "8f", 0.2029, 0.4555, 0.2202]], "relaxed_in": "r²SCAN", "starting_structure": "a calculated one from the Alexandria database"}, "values": {"band_gap_eV": 1.74, "gap_type": "indirect, but nearly direct", "least_direct_gap_eV": 1.77, "band_gap_with_spin_orbit_eV": 1.74, "sizes_of_the_largest_moments_within_atomic_spheres_μB": {"Ag": 0.49}}, "ground_state": {"method": "r²SCAN", "program": "dft", "energy_above_hull_meV_per_atom": 84, "band_gap_eV": 0.43, "band_gap_with_spin_orbit_eV": 0.42, "magnetic_order": "antiferromagnetic"}, "notes_on_the_results": {"notes": ["Spin–orbit coupling doesn't change the gap in r²SCAN on this structure, and so is taken not to change HSE06's.", "The coupling changes the ground state's gap by at most a third, and on average narrows its direct gaps by under a third of the least one, so the bands are taken not to be inverted by it.", "The remaining notes are on the crystal's structure and ground state.", "The crystal lies 84 meV per atom above another structure of this formula, one built by analogy with a form of AgNpO₄, in space group P2_1/c."]}, "run_times": {"this_property": ["HSE06 single point with band energies (24 atoms, 24 k-points, bands at 8 k-points, spin-polarised): 1.9 min on 16 vCPUs (Intel Xeon)."]}}